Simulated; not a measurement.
{"formula": "Nb2Co2Ni", "space_group": "Immm", "property": "relaxed structure and formation energy", "method": {"name": "r²SCAN", "program": "dft", "known_error": "On magnetic metals in our tests, it missed measured formation enthalpies by 0.08 eV per atom and volumes by 2% on average. Its competing phases and elements may have used any of our builds. Put on one zero, their energies agreed within 0.13 meV per atom in nine of ten, but about one magnetic run in fifty ended in another state."}, "notes": ["A learned potential took the relaxation's first steps, and DFT finished it. No distortion of lower symmetry was looked for, except any that an order of spins or orbitals brings, so the crystal may be unstable against one.", "The hull is built from a list of measured and predicted phases of these elements, in the same method. Most of those were relaxed by a learned potential and then loosely by DFT, which in a few left the potential's cell as it was.", "In our tests the cohesive energies of 22 transition metals missed by 0.4 eV per atom on average, and a compound carries its elements' errors in proportion.", "The states at the Fermi level are averaged over about 0.1 eV.", "The formation energy is relative to bcc Nb, ferromagnetic fcc Co (lower in r²SCAN than its usual form) and ferromagnetic fcc Ni.", "Our list of phases has no other structure of this formula, so none was compared.", "r²SCAN puts the magnetic metals Cr, Fe and Co too low in energy beside many of their compounds, so one that has been made can seem unstable, most of all where that element is among its competing phases. In our tests, the formation energies of CoSb, Co₂P, Zr₂Co, HfCo₂, FeGe, FeSi and Cr₃Si lay about 0.1 to 0.2 eV per atom above measured ones, but those of Pt's alloys with Cr or Fe (CrPt₃, FePt, FePt₃ and Fe₃Pt) lay about as far below.", "r²SCAN can give a metal moments that are too large, or that the real one lacks, and can choose the wrong order."], "structure": {"cell": {"a": 3.931, "b": 4.839, "c": 7.16}, "sites": [["Nb", "4i", 0, 0, 0.2925], ["Co", "4g", 0, 0.2722, 0], ["Ni", "2b", 0, 0.5, 0.5]], "relaxed_in": "r²SCAN", "before_relaxation": {"source": "a calculated one from the Alexandria database", "space_group": "Immm", "cell": {"a": 3.912, "b": 4.911, "c": 7.217}, "sites": [["Nb", "4i", 0, 0, 0.2943], ["Co", "4g", 0, 0.2711, 0], ["Ni", "2b", 0, 0.5, 0.5]]}}, "values": {"formation_energy_eV_per_atom": -0.026, "energy_above_hull_meV_per_atom": 134, "cohesive_energy_eV_per_atom": 5.42, "band_gap_eV": 0.0, "states_at_fermi_level_per_eV_per_atom": 0.73, "unenhanced_sommerfeld_coefficient_mJ_per_K2_per_mol_of_atoms": 1.72, "density_g_per_cm3": 8.84, "volume_Å3_per_atom": 13.62, "magnetic_order": "antiferromagnetic", "kind_of_order_is_decided_in_this_method": true, "net_moment_μB_per_formula_unit": 0.0, "dimensions_of_bonding": 3, "is_polar": false, "nearest_neighbours_Å": {"Co–Co": 2.2, "Co–Ni": 2.37, "Nb–Co": 2.47}, "neighbours": {"Nb": "6 Co (2 at 2.47 and 4 at 2.70 Å), 4 Ni (2 at 2.84 and 2 at 2.87 Å) and 5 Nb (1 at 2.97 and 4 at 3.18 Å)", "Co": "2 Co at 2.20 and 2.63 Å, 2 Ni at 2.37 Å and 6 Nb (2 at 2.47 and 4 at 2.70 Å)", "Ni": "4 Co at 2.37 Å and 8 Nb (4 at 2.84 and 4 at 2.87 Å)"}, "shortest_distances_of_other_pairs_Å": {"Ni–Ni": 3.93}, "lowest_mixture_of_other_formulas": [{"formula": "NbCo", "space_group": "Pm-3m", "share_of_atoms": 0.667, "formation_energy_eV_per_atom": -0.127, "structure_is_from": "the Materials Project"}, {"formula": "NbNi3", "space_group": "Pmmn", "share_of_atoms": 0.267, "formation_energy_eV_per_atom": -0.281, "structure_is_from": "the Materials Project"}, {"formula": "Co", "share_of_atoms": 0.067}], "energy_above_that_mixture_meV_per_atom": 134}, "run_times": {"relaxation_and_ground_state": ["The learned potential PET-OMat, first guess at the structure, which DFT may not use (5 atoms): 12 s on 4 vCPUs (AMD EPYC).", "r²SCAN single point, 11 runs: from 5 s (5 atoms, 144 k-points, spin-polarised) to 74 s (10 atoms, 320 k-points, spin-polarised, light settings) on 4 vCPUs (Intel Xeon), summing to 4.9 min.", "r²SCAN single point, 5 runs (10 atoms, spin-polarised): from 12 s (360 k-points, light settings) to 26 s (640 k-points) on 16 vCPUs, summing to 99 s.", "r²SCAN relaxation, 2 runs (spin-polarised, 5 steps): 6 s (5 atoms, 576 k-points) and 38 s (10 atoms, 640 k-points) on 16 vCPUs.", "r²SCAN single point, 2 runs (10 atoms, spin-polarised, light settings): 1.8 min (360 k-points) and 2.4 min (320 k-points) on 16 vCPUs (Intel Xeon).", "r²SCAN single point with band energies (10 atoms, 640 k-points, bands at 290 k-points, spin-polarised): 26 s on 16 vCPUs (Intel Xeon).", "Together these used 2.2 vCPU-hours."]}}